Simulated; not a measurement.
{"formula": "ZnS", "space_group": "F-43m", "property": "the elastic constants, and the bulk, shear and Young's moduli", "method": {"name": "small strains, starting from the crystal as relaxed in r²SCAN+D3", "program": "our DFT code", "run_in": "r²SCAN+D3", "as_run": ["Our DFT code strained the relaxed crystal, in r²SCAN+D3."], "in_general": "The cell is strained slightly along each independent direction, its atoms are relaxed, and the elastic constants are read from the stresses, in the ground state's own method and magnetic order. The moduli are Hill's means for a dense polycrystal at 0 K. They say how a perfect crystal gives at first, and nothing of when it yields or breaks. Our DFT code, VASP or ABINIT gives the forces and stresses, and our own scripts fit the constants to them. Outside our DFT code they also relax the atoms, and they correct VASP's stress for its cutoff."}, "notes": ["Our DFT code strained the relaxed crystal, in r²SCAN+D3."], "structure": {"cell": {"a": 5.362}, "sites": [["Zn", "4a", 0, 0, 0], ["S", "4c", 0.25, 0.25, 0.25]], "relaxed_in": "r²SCAN+D3", "starting_structure": "a measured one from the Crystallography Open Database"}, "values": {"bulk_modulus_in_GPa": 81, "shear_modulus_in_GPa": 36, "Young's_modulus_in_GPa": 94}, "notes_on_the_results": {"notes": ["Elastic constants in GPa (atoms relaxed under strains of about 1%): C₁₁ = 110, C₁₂ = 67.2, C₄₄ = 50.5.", "A polycrystal, by Hill's mean: bulk modulus 81.5 GPa, shear modulus 35.8 GPa, Young's modulus 93.7 GPa, Poisson's ratio 0.31."]}, "run_times": {"this_calculation": ["Our DFT code, r²SCAN+D3 relaxation in a fixed cell for the elastic constants, 2 runs (2 atoms, 8×8×8 k-mesh, 3 steps): 24 to 34 s each on 4 vCPUs (Intel Xeon)."]}}